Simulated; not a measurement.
{"formula": "Al4(P2S6)3", "space_group": "C2", "property": "point defect", "of": {"defect": "F on S's site", "site": ["S", "4c", 0.0773, 0.0158, 0.7556]}, "method": {"name": "HSE06 supercell at one k-point, with the atoms held where r²SCAN+rVV10 left them after a search in PBEsol, and corrected for its size", "program": "VASP 6.6.1, with our DFT code for the band gap and the permittivities, and pydefect 0.10.1 for the correction", "known_error": "Twenty donors' levels were 0.13 eV from measured ones on average, but the eight deeper than 0.1 eV were 0.3 off and the worst 1.2."}, "notes": ["Only the nearest neighbours are listed, so longer bonds may be left out.", "The remaining notes are on the crystal's structure and ground state.", "The gap in r²SCAN+rVV10 is typically 20 to 30% too narrow, by our tests."], "caution": "Some of these results are doubtful; see the notes after them.", "values": {"host_band_gap_eV": 3.21, "stable_charges": [1, -1], "transition_levels": [{"charges": "+1/-1", "above_valence_band_eV": 1.35, "below_conduction_band_eV": 1.86}]}, "structure": {"cell": {"a": 17.579, "b": 10.152, "c": 6.72, "beta": 106.93}, "sites": [["Al", "2a", 0, 0, 0], ["Al", "2a", 0, 0.3489, 0], ["Al", "4c", 0.1741, 0.5222, 0.0011], ["P", "4c", 0.015, 0.6827, 0.1686], ["P", "4c", 0.1462, 0.1757, 0.8327], ["P", "4c", 0.1881, 0.1874, 0.1693], ["S", "4c", 0.08, 0.8466, 0.2535], ["S", "4c", 0.0773, 0.0158, 0.7556], ["S", "4c", 0.0784, 0.1773, 0.2327], ["S", "4c", 0.0853, 0.5127, 0.2326], ["S", "4c", 0.087, 0.6712, 0.7557], ["S", "4c", 0.0859, 0.3555, 0.7675], ["S", "4c", 0.246, 0.3584, 0.2469], ["S", "4c", 0.2467, 0.1782, 0.7478], ["S", "4c", 0.2485, 0.5214, 0.7483]], "relaxed_in": "r²SCAN+rVV10", "starting_structure": "a calculated one from the Materials Project"}, "ground_state": {"method": "r²SCAN+rVV10", "program": "our DFT code", "energy_above_hull_meV_per_atom": 0, "magnetic_order": "none"}, "notes_on_the_results": {"notes": ["Charges from +1 to −1 were calculated, in a supercell of 56 atoms whose images lie 10.2 Å apart. There, at one mean-value k-point, away from Γ, VASP relaxed 13 defect structures with PBEsol, and then, with r²SCAN+rVV10, the best at each charge that the defect held. A relaxation stops, often at its first step in the second functional, once it is predicted to gain under 4 meV more in the first or 8 meV in the second, and that gain is counted. One that runs out of steps may have up to 50 meV left. The size correction (after Kumagai and Oba) uses a static permittivity of 4.6 to 11.2 by axis. Of three sites it is on the one that is lowest at a charge of +1, by 0.23 and 0.52 eV in PBEsol. Its other charges were started only there, and on another site its levels may differ. Of the nine sites that S has, only three were calculated.", "VASP then ran HSE06 on three of the defect's structures and on the perfect cell, with the atoms held. Those are the states that were stable in r²SCAN or might become so, and the hybrid hasn't tested any other charge. The valence-band top is the perfect cell's highest level, moved by r²SCAN's step from its k-point to the true top, and the gap of 3.2 eV is HSE06's by our DFT code.", "As the Fermi level rises through the gap, the defect's charge goes from +1 to −1. (+1/−1) lies 1.35 eV above the valence-band top and 1.86 eV below the conduction-band bottom. It takes more than one electron at once (negative U), and there the charge 0 lies 0.23 eV higher.", "Counting from the valence-band top, the study from r²SCAN+rVV10's energies, in the same gap, has (+1/−1) at 1.29 eV.", "At a charge of +1, it has 1 P at 1.59 Å, where S had 1 P at 2.00 Å and 1 Al at 2.42 Å (of which 1 Al is now 3.13 Å away), and lies 0.6 Å off the site. At a charge of −1, it has 1 Al at 1.71 Å, where S had 1 P at 2.00 Å and 1 Al at 2.42 Å (of which 1 P is now 2.59 Å away), and lies 1.0 Å off the site.", "HSE06 often makes so wide a gap too narrow, by a few tenths of an eV or, in the widest, by over 2 eV, so levels may lie further from one edge or both than is given, and one just inside the true gap may be missed."]}, "run_times": {"this_property": ["Our DFT code, r²SCAN single point (28 atoms, 24 k-points): 21 s on 4 vCPUs (AMD EPYC).", "Our DFT code, r²SCAN single point (28 atoms, 60 k-points): 12 s on 16 vCPUs (AMD EPYC).", "Our DFT code, r²SCAN single point with band energies, 3 runs (28 atoms): from 12 s (24 k-points, bands at 17 k-points) to 31 s (24 k-points, bands at 67 k-points) on 16 vCPUs (AMD EPYC), summing to 55 s.", "Our DFT code, HSE06 single point with band energies (28 atoms, 30 k-points, bands at 3 k-points): 3.5 min on 32 vCPUs (AMD EPYC).", "Our DFT code, r²SCAN DFPT Γ-point phonons, permittivity and Born charges with their ground state (28 atoms, 32 k-points, further k-points of its own for the field's response): 3.2 min on 16 vCPUs (AMD EPYC).", "pydefect, finite-size charge corrections, 14 runs: 1 to 2 s each on 4 vCPUs (AMD EPYC), summing to 27 s.", "Its runs, timed or not, include those on the perfect crystal, and the semilocal search for the defect's structures."]}}